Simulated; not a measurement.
{"material": "P6/mmm SrPd₅(0001) on Fd-3m ScNi₂(111)", "family": "joints between two conductors", "design": {"substrate": "ScNi2", "film": "SrPd5", "fit": 1}, "method": "One abrupt interface between two stoichiometric slabs in vacuum, at 0 K, with the film strained to the substrate. Indices are on the axes of each space group's standard setting. Each crystal was relaxed beforehand in r²SCAN+rVV10 in VASP. The learned potential PET-MAD ranked its faces and endings, and with D3 chose the arrangement, and but for magnetic metals and some other magnets set the film's thinning and inner displacements and each slab's far face, which DFT holds as they are. r²SCAN+rVV10 in our DFT code (PAW, 480 eV, dipole correction) relaxed up to 6 Å on each side of the interface, and the same atoms of each slab alone, for up to three pairs of endings. The values are those of the pair with the highest work of separation less the cost of its two cuts, which is the potential's less what the bare slabs gain in DFT.", "check_against_measurements": {"summary": "The works were compared with published values for 30 pairs. The 6 pairs of solid elements, whose values rest on estimated surface energies, were 0.27 J/m² off (root mean square), but the 24 of a metal on a carbide, nitride or boride, mostly measured as liquid drops and then raised by 28% (the median by which the solid metals' calculated surface energies exceed their liquids' measured surface tensions), were 1.3 J/m² too high on average, and their differences hardly beat predicting none (1.15 against 1.26 J/m²). The work functions of 41 faces, nearly all of elements, were 0.31 eV off, and 0.11 eV too low on average. Works between other compounds, and the distance, are unchecked. About a fifth of the library was added after this comparison: most of its magnets, ordered alloys and semimetals, every crystal of over 24 atoms, and those with Pr, Nd or a noble gas.", "properties": {"work of separation": {"bar": "missed, with an error in a change of 1.18 J/m², against a bar of 0.45 and 1.44 for predicting no change", "least_change_taken_as_resolved": "1.45 J/m²"}, "contact potential": {"bar": "missed, with an error in a change of 0.41 eV, against a bar of 0.30 and 0.82 for predicting no change", "least_change_taken_as_resolved": "0.45 eV"}}}, "warnings": ["Nothing tests how far the two crystals would react in time, or whether this interface could be grown. Other faces, endings or oxygen contents can give very different values."], "substrate": {"formula": "ScNi2", "space_group": "Fd-3m", "lattice_lengths_A": [6.838, 6.838, 6.838], "face": "(111)", "cells_in_the_ending": 1, "outer_planes_before_relaxing": "Sc, Ni at 0.5 Å, Sc at 1.0 Å, Ni₃ at 2.5 Å", "on_the_relaxed_bare_face": "each element's outermost atom lies at a depth of 0.0 Å for Sc and 0.5 Å for Ni", "bare_work_function_eV": 3.78}, "film": {"formula": "SrPd5", "space_group": "P6/mmm", "lattice_lengths_A": [5.387, 5.387, 4.39], "face": "(0001)", "cells_in_the_ending": 1, "outer_planes_before_relaxing": "Pd₃, SrPd₂ at 2.2 Å", "on_the_relaxed_bare_face": "each element's outermost atom lies at a depth of 0.0 Å for Pd and 1.9 Å for Sr", "note": "The lattice lengths are the unstrained crystal's, and the bare levels the strained film's.", "bare_work_function_eV": 5.03}, "fit": "3 cells of SrPd₅(0001) on 4 of ScNi₂(111), with [01-10] along [10-1], in 81.0 Å² and 126 atoms; the film is strained by +3.6% and +3.6% in the plane and −2.8% along its normal", "values": {"work_of_separation_J_per_m2": 4.59, "shortest_distance_across_A": 2.46, "contact_potential_eV": 1.25}, "standard_errors": {"work_of_separation_J_per_m2": 0.05, "contact_potential_eV": 0.51, "shortest_distance_across_A": 0.01}, "definitions": {"work_of_separation_J_per_m2": "The energy to part the interface into two relaxed slabs, with the film still strained.", "shortest_distance_across_A": "The shortest distance between an atom of the substrate and one of the film.", "contact_potential_eV": "The film's work function less the substrate's, on the bare faces that join.", "standard_errors": "Rough allowances for tied endings, a field in a slab, charge in r²SCAN's bands or a semimetal's gap on the k-mesh. They aren't statistical, and leave out the method's own error."}, "search": ["the learned potential PET-MAD, with D3's dispersion, relaxed 48 placings of 6 pairs of endings, and has a work of separation of 4.77 J/m² for this one", "ScNi₂ ends, before relaxing and in one cell of its face, in Sc, Ni at 0.5 Å, Sc at 1.0 Å, Ni₃ at 2.5 Å", "SrPd₅ ends, before relaxing and in one cell of its face, in Pd₃, SrPd₂ at 2.2 Å"], "other_endings": ["in the same DFT with ScNi₂ ending in Sc, Ni₃ at 1.5 Å, Sc at 3.0 Å, which ranks 0.10 J/m² behind: contact potential +2.27 eV and work of separation 4.69 J/m², with a bare work function of 2.76 eV for ScNi₂ and Pd–Sc nearest across (its joined cell's furthest atom, of Pd, moved 2.81 Å; less sure, for a rearranged joined cell, the start of a reaction or of mixing and a slab that may have changed form)", "in the same DFT with ScNi₂ ending in Ni₃, Sc at 1.5 Å, Ni at 2.0 Å, Sc at 2.5 Å, which ranks 0.71 J/m² behind: contact potential +0.25 eV and work of separation 3.91 J/m², with a bare work function of 4.78 eV for ScNi₂ and Pd–Ni nearest across (its joined cell's furthest atom, of Pd, moved 0.39 Å)", "another pair of endings ties with the first, in this ranking or in the potential's alone, so its values could have come first"], "bonding": "shortest distance across 2.46 Å (Pd–Ni, the film's atom first); contacts within 1.17 times their covalent radii and 0.7 Å of both atoms' shortest: Pd–Ni 11.1 per nm² at 2.46–2.56 Å, Pd–Sc 29.6 per nm² at 2.55–3.00 Å", "structure": {"cell_A": [[9.67, 0.0, 0.0], [-4.835, 8.374, 0.0], [0.0, 0.0, 35.84]], "symbols": "Ni Ni Ni Sc Ni Sc Ni Ni Ni Sc Ni Sc Ni Ni Ni Sc Ni Sc Ni Ni Ni Sc Ni Sc Ni Ni Ni Sc Ni Sc Ni Ni Ni Sc Ni Sc Ni Ni Ni Sc Ni Sc Ni Ni Ni Sc Ni Sc Ni Ni Ni Sc Ni Sc Ni Ni Ni Sc Ni Sc Ni Ni Ni Sc Ni Sc Ni Ni Ni Sc Ni Sc Sr Pd Pd Pd Pd Pd Sr Pd Pd Pd Pd Pd Sr Pd Pd Pd Pd Pd Sr Pd Pd Pd Pd Pd Sr Pd Pd Pd Pd Pd Sr Pd Pd Pd Pd Pd Sr Pd Pd Pd Pd Pd Sr Pd Pd Pd Pd Pd Sr Pd Pd Pd Pd Pd", "substrate_atoms": 72, "positions_from_the_learned_potential_A": [[1.22, 2.08, 6.75], [8.44, 2.08, 6.75], [2.42, 0.02, 6.75], [4.83, 8.37, 7.87], [-0.0, 2.79, 8.62], [2.42, 1.39, 9.05], [-1.21, 3.49, 10.55], [1.21, 3.49, 10.55], [0.0, 1.39, 10.55], [2.4, 1.4, 12.0], [9.66, 0.0, 12.52], [0.0, 2.79, 13.02], [3.59, 0.7, 14.35], [1.18, 0.69, 14.5], [2.41, 2.78, 14.5], [-0.0, 2.8, 15.99], [2.47, 1.32, 16.39], [9.66, 0.01, 17.24], [-1.19, 6.27, 6.75], [6.03, 6.27, 6.75], [-0.0, 4.2, 6.75], [7.25, 4.18, 7.87], [-2.42, 6.98, 8.62], [-0.0, 5.58, 9.05], [-3.63, 7.68, 10.55], [-1.2, 7.68, 10.55], [-2.42, 5.58, 10.55], [0.0, 5.56, 12.0], [-2.41, 4.19, 12.52], [-2.42, 6.97, 12.96], [1.22, 4.86, 14.5], [-1.2, 4.88, 14.5], [0.02, 6.95, 14.35], [-2.47, 6.95, 15.92], [0.03, 5.67, 16.39], [-2.41, 4.19, 17.29], [6.06, 2.08, 6.75], [3.61, 2.08, 6.75], [7.25, 0.02, 6.75], [-0.0, 8.37, 7.87], [4.83, 2.79, 8.62], [7.25, 1.39, 9.05], [3.62, 3.49, 10.55], [6.05, 3.49, 10.55], [4.84, 1.39, 10.55], [7.27, 1.41, 12.0], [4.83, 0.0, 12.46], [4.84, 2.8, 12.97], [8.46, 0.71, 14.5], [6.06, 0.73, 14.35], [7.27, 2.82, 14.5], [4.84, 2.86, 15.92], [7.17, 1.39, 16.39], [4.83, 0.0, 16.51], [3.64, 6.27, 6.75], [1.19, 6.27, 6.75], [4.83, 4.2, 6.75], [2.42, 4.18, 7.87], [2.42, 6.98, 8.62], [4.83, 5.58, 9.05], [1.21, 7.68, 10.55], [3.63, 7.68, 10.55], [2.42, 5.58, 10.55], [4.83, 5.58, 12.02], [2.42, 4.18, 12.52], [2.42, 6.98, 12.96], [6.06, 4.9, 14.49], [3.63, 4.86, 14.49], [4.81, 6.99, 14.49], [2.46, 6.94, 15.92], [4.84, 5.59, 16.44], [2.42, 4.18, 17.28], [6.44, 2.8, 28.74], [4.83, 0.01, 29.09], [3.22, 2.8, 29.09], [1.61, 2.8, 26.95], [-0.81, 6.98, 26.95], [4.03, 1.4, 26.95], [6.44, 2.8, 24.72], [4.83, 0.01, 24.84], [3.22, 2.8, 24.84], [1.62, 2.82, 22.71], [-0.82, 6.97, 22.66], [4.01, 1.43, 22.66], [6.38, 2.68, 20.9], [4.83, 0.01, 20.53], [3.11, 3.03, 20.43], [1.37, 2.04, 18.47], [-0.83, 6.93, 18.42], [4.0, 1.46, 18.41], [1.61, 5.59, 28.74], [-0.01, 2.8, 29.09], [-1.61, 5.6, 29.09], [-3.23, 5.59, 26.95], [-0.81, 1.4, 26.95], [-0.81, 4.2, 26.95], [1.61, 5.59, 24.72], [-0.0, 2.8, 24.84], [-1.62, 5.59, 24.84], [6.45, 5.57, 22.7], [-0.79, 1.38, 22.71], [-0.84, 4.19, 22.7], [1.54, 5.7, 20.89], [-0.0, 2.8, 20.62], [-1.77, 5.37, 20.43], [-3.43, 6.38, 18.42], [8.33, 1.98, 18.48], [-0.03, 4.36, 18.47], [1.61, 0.01, 28.74], [4.83, 5.59, 29.09], [8.06, 0.01, 29.09], [6.44, 0.0, 26.95], [4.03, 4.19, 26.95], [4.03, 6.99, 26.95], [1.61, 0.01, 24.72], [4.83, 5.59, 24.84], [8.05, 0.01, 24.84], [6.47, 0.0, 22.66], [4.01, 4.2, 22.7], [4.04, 7.0, 22.7], [1.74, 0.01, 20.89], [4.84, 5.59, 20.59], [3.47, 8.36, 20.43], [6.5, 0.01, 18.41], [4.8, 3.98, 18.44], [3.45, 6.43, 18.43]], "relaxed_positions_A": [[1.22, 2.08, 6.75], [8.44, 2.08, 6.75], [2.42, 0.02, 6.75], [4.83, 8.37, 7.87], [-0.0, 2.79, 8.62], [2.42, 1.39, 9.05], [-1.21, 3.49, 10.55], [1.21, 3.49, 10.55], [0.0, 1.39, 10.55], [2.39, 1.41, 12.01], [9.66, 0.01, 12.52], [-0.01, 2.8, 13.02], [3.58, 0.71, 14.36], [1.18, 0.7, 14.52], [2.4, 2.79, 14.52], [-0.0, 2.8, 15.97], [2.47, 1.31, 16.41], [9.67, 0.0, 17.24], [-1.19, 6.27, 6.75], [6.03, 6.27, 6.75], [-0.0, 4.2, 6.75], [7.25, 4.18, 7.87], [-2.42, 6.98, 8.62], [-0.0, 5.58, 9.05], [-3.63, 7.68, 10.55], [-1.2, 7.68, 10.55], [-2.42, 5.58, 10.55], [0.0, 5.56, 12.01], [-2.41, 4.19, 12.52], [-2.42, 6.98, 12.97], [1.22, 4.87, 14.52], [-1.2, 4.88, 14.52], [0.01, 6.95, 14.36], [-2.48, 6.94, 15.9], [0.04, 5.68, 16.42], [-2.42, 4.18, 17.27], [6.06, 2.08, 6.75], [3.61, 2.08, 6.75], [7.25, 0.02, 6.75], [-0.0, 8.37, 7.87], [4.83, 2.79, 8.62], [7.25, 1.39, 9.05], [3.62, 3.49, 10.55], [6.05, 3.49, 10.55], [4.84, 1.39, 10.55], [7.27, 1.41, 12.01], [4.83, 0.0, 12.46], [4.83, 2.79, 12.97], [8.45, 0.71, 14.52], [6.06, 0.73, 14.36], [7.25, 2.82, 14.52], [4.84, 2.87, 15.9], [7.15, 1.39, 16.42], [4.84, 0.01, 16.52], [3.64, 6.27, 6.75], [1.19, 6.27, 6.75], [4.83, 4.2, 6.75], [2.42, 4.18, 7.87], [2.42, 6.98, 8.62], [4.83, 5.58, 9.05], [1.21, 7.68, 10.55], [3.63, 7.68, 10.55], [2.42, 5.58, 10.55], [4.83, 5.59, 12.03], [2.41, 4.18, 12.52], [2.41, 6.99, 12.97], [6.05, 4.9, 14.48], [3.62, 4.87, 14.49], [4.81, 6.99, 14.49], [2.49, 6.94, 15.9], [4.84, 5.58, 16.45], [2.42, 4.18, 17.26], [6.44, 2.79, 28.76], [4.83, 0.0, 29.12], [3.22, 2.8, 29.12], [1.61, 2.79, 26.98], [-0.8, 6.98, 26.97], [4.03, 1.4, 26.98], [6.44, 2.79, 24.75], [4.83, 0.0, 24.86], [3.22, 2.79, 24.86], [1.62, 2.83, 22.75], [-0.82, 6.96, 22.7], [4.02, 1.42, 22.7], [6.39, 2.69, 20.92], [4.83, 0.01, 20.55], [3.1, 3.0, 20.48], [1.38, 2.08, 18.48], [-0.87, 6.92, 18.42], [4.0, 1.49, 18.42], [1.61, 5.59, 28.76], [-0.0, 2.79, 29.12], [-1.61, 5.59, 29.12], [-3.22, 5.58, 26.98], [-0.8, 1.4, 26.97], [-0.81, 4.19, 26.98], [1.61, 5.58, 24.75], [-0.0, 2.8, 24.86], [-1.61, 5.58, 24.86], [6.44, 5.57, 22.75], [-0.79, 1.38, 22.76], [-0.84, 4.18, 22.75], [1.55, 5.68, 20.92], [0.0, 2.79, 20.66], [-1.74, 5.38, 20.48], [-3.43, 6.35, 18.44], [8.37, 1.95, 18.49], [-0.08, 4.35, 18.49], [1.61, 0.0, 28.76], [4.83, 5.59, 29.12], [8.06, 0.01, 29.12], [6.45, -0.0, 26.98], [4.03, 4.19, 26.97], [4.03, 6.98, 26.98], [1.61, 0.0, 24.75], [4.83, 5.59, 24.86], [8.06, 0.0, 24.86], [6.47, -0.01, 22.7], [4.01, 4.2, 22.75], [4.05, 6.99, 22.75], [1.72, 0.01, 20.92], [4.84, 5.59, 20.62], [3.46, 8.36, 20.48], [6.53, -0.02, 18.42], [4.79, 3.99, 18.45], [3.47, 6.42, 18.44]], "largest_force_eV_per_A": 0.017}, "run_times": ["structure search with the learned potential PET-MAD and D3 (126 atoms): 278 s on 16 vCPUs (AMD EPYC).", "r²SCAN+rVV10 relaxation of a slab in our DFT code, 7 runs (54 to 126 atoms): 28 to 501 s each on 16 vCPUs (AMD EPYC, Intel Xeon).", "r²SCAN+rVV10 single point of a slab in our DFT code, 7 runs (54 to 126 atoms): 36 to 854 s each on 16 vCPUs (AMD EPYC, Intel Xeon)."]}